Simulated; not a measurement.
{"formula": "K3Na4Si3(BF4)F18", "space_group": "Imm2", "property": "Pockels effect", "method": {"name": "r²SCAN perturbation theory for χ⁽²⁾, the Raman tensors, the Born charges and the vibrations at Γ, in a clamped cell at 0 K and at low optical frequency", "program": "The DFT code, with our own scripts for combining those by Veithen, Gonze and Ghosez's formula", "known_error": "In our tests of χ⁽²⁾, from which the electrons' part follows, on 17 crystals with gaps over 1.5 eV in r²SCAN, a main entry was typically 15% from the one measured with infrared light and at worst 3 times it, in NaNO₂, and small entries were far rougher."}, "notes": ["The electrons' response keeps r²SCAN's own gap, which is about 8.2 eV on its k-mesh, though a mesh can miss the band edges. The electrons' part of r doesn't rest on the vibrations, and is given for its own best directions.", "The remaining notes are on the crystal's structure and ground state.", "The gap of a halide in r²SCAN is typically 25 to 35% too narrow, by our tests."], "structure": {"cell": {"a": 5.515, "b": 17.056, "c": 9.086}, "sites": [["K", "2a", 0, 0, 0], ["K", "4d", 0, 0.3739, 0.161], ["Na", "4d", 0, 0.1423, 0.3403], ["Na", "4d", 0, 0.33, 0.5934], ["Si", "2b", 0, 0.5, 0.7377], ["Si", "4d", 0, 0.2133, 0.9262], ["B", "2a", 0, 0, 0.6304], ["F", "2b", 0, 0.5, 0.5505], ["F", "2b", 0, 0.5, 0.9209], ["F", "4c", 0.2077, 0, 0.7201], ["F", "4d", 0, 0.0678, 0.5442], ["F", "4d", 0, 0.2026, 0.1137], ["F", "4d", 0, 0.2252, 0.743], ["F", "8e", 0.2164, 0.4289, 0.7318], ["F", "8e", 0.2181, 0.2827, 0.9456], ["F", "8e", 0.2181, 0.1436, 0.9137]], "relaxed_in": "r²SCAN", "starting_structure": "a measured one from the Crystallography Open Database"}, "values": {"largest_r_pm_per_V": null, "largest_n3r_pm_per_V": null, "largest_n3r_over_the_permittivity_along_the_field_pm_per_V": null, "largest_electrons_part_pm_per_V": 0.15, "refractive_indices_for_light_polarised": {"along a": 1.349, "along b": 1.35, "along c": 1.347}}, "ground_state": {"method": "r²SCAN", "program": "dft", "energy_above_hull_meV_per_atom": 0, "magnetic_order": "none"}, "notes_on_the_results": {"notes": ["No r is given. A polar vibration, at 8i cm⁻¹, is too near zero to tell whether the crystal would distort, since for such a vibration a real frequency under 29 cm⁻¹ can't be told from an imaginary one. That vibration's kinetic energy is 90% F."]}, "run_times": {"this_property": ["r²SCAN DFPT Raman tensors and χ⁽²⁾ with their ground state (33 atoms, 9 k-points, 36-point k-mesh for the density and further k-points of its own for the field's response): 2.0 min on 16 vCPUs (Intel Xeon).", "r²SCAN DFPT Γ-point phonons, permittivity and Born charges with their ground state (33 atoms, 24 k-points): 17 min on 16 vCPUs (Intel Xeon).", "Together these used 4.9 vCPU-hours."]}}